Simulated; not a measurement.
{"formula": "CuFe(PO4)2", "space_group": "R3", "property": "magnetic ground state among collinear orders", "method": {"name": "r²SCAN+U (U = 2.5 eV on Fe)", "program": "dft", "known_error": "On oxides and halides with a U in our tests, it told rightly whether a magnet has a net moment or is an antiferromagnet in 158 of 184, missed measured ordered moments by 0.3 μB on average, and gave an order to 10 of 11 that really have none. Its competing phases and elements may have used any of our builds. Put on one zero, their energies agreed within 0.13 meV per atom in nine of ten, but about one magnetic run in fifty ended in another state."}, "notes": ["The moments are spins alone, and a site's is that within a sphere whose radius is about 0.4 of its atom's shortest bond.", "A label such as Cu1 counts that element's sites, in the structure's order.", "r²SCAN binds monovalent Cu in oxides too weakly against divalent Cu and the metal, by about 0.1 eV for each Cu atom in our test against measurement. So it makes Cu₂O unstable against CuO and Cu, though the real one is stable."], "caution": "Some of these results are doubtful; see the notes after them.", "structure": {"cell": {"a": 8.511, "c": 20.218}, "sites": [["Cu", "3a", 0, 0, 0], ["Cu", "3a", 0, 0, 0.1423], ["Cu", "3a", 0, 0, 0.5002], ["Fe", "3a", 0, 0, 0.3551], ["Fe", "3a", 0, 0, 0.6451], ["Fe", "3a", 0, 0, 0.8556], ["P", "9b", 0.0011, 0.2989, 0.7509], ["P", "9b", 0.0013, 0.7058, 0.2486], ["O", "9b", 0.0093, 0.204, 0.8127], ["O", "9b", -0.0026, 0.7981, 0.1853], ["O", "9b", 0.0165, 0.812, 0.3104], ["O", "9b", 0.0209, 0.8384, 0.9263], ["O", "9b", 0.1387, 0.4632, 0.3555], ["O", "9b", 0.1576, 0.4988, 0.0934], ["O", "9b", 0.1656, 0.6738, 0.24], ["O", "9b", 0.1732, 0.4888, 0.7402]], "relaxed_in": "r²SCAN+U (U = 2.5 eV on Fe)", "starting_structure": "a calculated one from the Alexandria database"}, "values": {"magnetic_order": "ferrimagnetic", "kind_of_order_is_decided_in_this_method": true, "net_moment_μB_per_formula_unit": 1.0, "magnetisation_T": 0.083, "site_moments_μB": {"Cu1": 0.92, "Cu2": -1.05, "Cu3": -0.93, "Fe1": 3.95, "Fe2": 3.94, "Fe3": -3.94, "O1": -0.06, "O2": -0.06, "O3": 0.07, "O4": 0.05, "O5": 0.05, "O6": -0.04, "O7": -0.06}, "list_of_orders": [{"order": "the ground state's order (spins opposed in all of the Cu1–Cu2 pairs at 2.87 Å, all of the Cu1–Fe3 pairs at 2.91 Å, all of the Cu3–Fe2 pairs at 2.92 Å, all of the Fe2–Fe3 pairs at 4.24 Å and all of the Cu2–Fe1 pairs at 4.29 Å)", "energy_meV_per_magnetic_atom": -62}, {"order": "Cu opposed to Fe (spins opposed in none of the Cu1–Cu2 pairs at 2.87 Å, all of the Cu1–Fe3 pairs at 2.91 Å, all of the Cu3–Fe2 pairs at 2.92 Å, none of the Fe2–Fe3 pairs at 4.24 Å and all of the Cu2–Fe1 pairs at 4.29 Å)", "energy_meV_per_magnetic_atom": -58}, {"order": "spins opposed in all of the Cu1–Cu2 pairs at 2.87 Å, all of the Cu1–Fe3 pairs at 2.91 Å, none of the Cu3–Fe2 pairs at 2.92 Å, all of the Fe2–Fe3 pairs at 4.24 Å and none of the Cu2–Fe1 pairs at 4.29 Å", "energy_meV_per_magnetic_atom": -52}, {"order": "parallel spins", "energy_meV_per_magnetic_atom": 0}]}, "ground_state": {"method": "r²SCAN+U", "program": "dft", "energy_above_hull_meV_per_atom": 89}, "notes_on_the_results": {"notes": ["By their coarse meshes of k-points, the list's energies can be several meV off.", "Another structure of this formula, one from Alexandria in space group P2_1/m, lies 34 meV per atom below the crystal.", "Spins are opposed in all of the Cu1–Cu2 pairs at 2.88 Å and in all of the Cu1–Fe3 pairs at 2.92 Å.", "This is the lowest state found from 55 collinear starts. The list's distances and energies, per Cu or Fe atom, are from rougher runs with fewer k-points, on the structure relaxed from parallel spins. With the two compared states relaxed and with the full k-points, this state lies 76 meV per Cu or Fe atom below parallel spins. The list leaves out further states, from −51 up. In the list, the state at 0 is a metal.", "The electrons with a U may settle in several states, and this is the lowest that a search found in this cell.", "The crystal has moments on Cu, which has no U, and in our tests on such compounds the gap in r²SCAN+U was typically a third of HSE06's."]}}